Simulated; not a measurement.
{"material": "amorphous Si₁O₁.₂₂N₀.₅₂ on monolayer MoSe₂", "family": "amorphous insulators on monolayer channels", "design": {"channel": "MoSe2", "host": "Si", "guest": "Si", "share": 0.4, "nitrogen": 0.3}, "what": "one periodic stack of amorphous Si₁O₁.₂₂N₀.₅₂ and monolayer MoSe₂, with two interfaces", "formula": "Mo12H8N28O66Se24Si52", "method": "A stack is periodic, with one perfect trigonal prismatic sheet of 12 formula units between the two faces of a film of the insulator. The film was melted and quenched alone by the learned potential PET-MAD, with every mass set to 25 u, and four hydrogens on each face, which extra anions balance (two H₂O in an oxide). Restraints kept it within 21 Å, the anions apart, and each hydrogen on an anion near its face. That potential, with D3's dispersion, laid the sheet on the film and set the stack's height. Then r²SCAN+rVV10 relaxed its atoms for up to about eight steps at Γ, and r²SCAN at one other k-point lined up the sheet and the film's middle by the potentials at their atoms. The insulator's edges are medians over 6 cells of the glass alone, which PET-MAD quenched and r²SCAN relaxed. They are from PBE0 with 1/ε∞ of exact exchange, in one snapshot of PET-MAD's zero-point and 300 K vibrations. The sheet is cut from the 2H crystal, as r²SCAN+rVV10 relaxes that. Its edges are the free sheet's in HSE06, each moved as spin–orbit coupling moves r²SCAN's. The code is our DFT code, but for the crystal, the spin–orbit shifts and the glass's ε∞, which are VASP's.", "check_against_measurements": {"summary": "This method failed its check, against 20 barriers for holes by photoemission on MoS₂ and WS₂ of one or more layers. A change of insulator was 1.31 eV off (root mean square), where 0.5 was allowed and predicting no change gives 1.28. The values were 1.0 eV off, and the worst, one each of TiO₂ and ZnO, 2.5 eV. Three changes of channel on silica were 0.95 eV off, against 0.57. Six conduction edges by internal photoemission were from 0.4 eV too low to 1.4 eV too high. These figures are from before hydrogen was tethered to the anions in the melt. The channel's gap, which the barrier for electrons subtracts, is unchecked, as are the density, the permittivity and the bonds.", "properties": {}}, "caveats": ["The barriers rest on the dipoles of the film's faces, which the potential and the assumed amount of hydrogen set, and the standard errors leave that out. The potential feels no long-range field, and nothing keeps a film unpolarised. So a stack's barriers are for the film's middle, between faces whose own can differ by 2 eV. An insulator that is grown on a sheet may meet it quite differently, and its screening of the sheet's gap isn't included.", "A stack has a gap if r²SCAN gives it over 0.3 eV at its one k-point. The others are averaged in, and the mean is unsound if they are the majority.", "By our own rule, a cell is partly crystallised if its cations' strongest Bragg peak is over half a perfect crystal's. Glassy ones have 0.15 to 0.4 of it, and some lie between.", "The hybrid's gaps of these glasses can miss those of real films by about 2 eV either way. Silica's is 9.9 eV against a measured 8.9 (Afanas'ev and Stesmans, 2000).", "The quick quench leaves defects in some films, such as molecules of water, or silicon with under four anions."], "this_stack": {"electron_barrier_ev": 2.241, "hole_barrier_ev": 2.533, "r2scan_gap_at_one_k_point_ev": 0.004}, "mean_of_all_stacks": {"electron_barrier_ev": 2.348, "hole_barrier_ev": 2.429, "percent_with_a_gap": 68.75}, "partly_crystallised": false, "strongest_bragg_peak_of_the_cations": 0.178, "closest_pair_across_without_hydrogen": {"atoms": "Se–Si", "angstrom": 2.85}, "hydrogens_on_no_anion": 0, "oxygens_with_two_or_more_hydrogens": 0, "silicons_with_under_four_anions": 3, "quench_ps": 13.8, "structure_from_learned_potential": {"lattice_angstrom": [[11.46, 0.0, 0.0], [-5.73, 9.924, 0.0], [0.0, 0.0, 27.335]], "sites_fractional": [["Mo", 0.145, 0.6547, 0.0557], ["Se", 0.8134, 0.3232, 0.9954], ["Se", 0.813, 0.3222, 0.1159], ["Mo", 0.3122, 0.9901, 0.0551], ["Se", 0.9787, 0.6551, 0.9953], ["Se", 0.9803, 0.6573, 0.1162], ["Mo", 0.1468, 0.156, 0.0549], ["Se", 0.8147, 0.8237, 0.9938], ["Se", 0.8124, 0.8222, 0.115], ["Mo", 0.3131, 0.4882, 0.0543], ["Se", 0.9801, 0.1566, 0.9942], ["Se", 0.9797, 0.1553, 0.1154], ["Mo", 0.4816, 0.8229, 0.0551], ["Se", 0.146, 0.4895, 0.9945], ["Se", 0.1477, 0.4891, 0.1157], ["Mo", 0.4792, 0.3218, 0.0544], ["Se", 0.1464, 0.9893, 0.9941], ["Se", 0.1464, 0.9898, 0.1157], ["Mo", 0.6475, 0.6563, 0.0539], ["Se", 0.3131, 0.3218, 0.9937], ["Se", 0.3138, 0.3227, 0.1152], ["Mo", 0.8134, 0.9893, 0.0545], ["Se", 0.48, 0.6565, 0.9938], ["Se", 0.4804, 0.654, 0.114], ["Mo", 0.6465, 0.1552, 0.0549], ["Se", 0.3114, 0.822, 0.9967], ["Se", 0.3137, 0.8232, 0.1155], ["Mo", 0.813, 0.4895, 0.0559], ["Se", 0.4797, 0.1544, 0.994], ["Se", 0.4797, 0.156, 0.1153], ["Mo", 0.9803, 0.8236, 0.055], ["Se", 0.6474, 0.4882, 0.994], ["Se", 0.6446, 0.4895, 0.1148], ["Mo", 0.9805, 0.3226, 0.0552], ["Se", 0.6465, 0.9891, 0.9941], ["Se", 0.6472, 0.9894, 0.1153], ["Si", 0.2106, 0.758, 0.7693], ["N", 0.9444, 0.4295, 0.8753], ["Si", 0.319, 0.905, 0.3998], ["Si", 0.8036, 0.8588, 0.3972], ["N", 0.6061, 0.0476, 0.3397], ["Si", 0.1527, 0.981, 0.7227], ["O", 0.1574, 0.8364, 0.5077], ["O", 0.3929, 0.5665, 0.7484], ["Si", 0.1357, 0.7136, 0.4715], ["Si", 0.6523, 0.1354, 0.6934], ["O", 0.1346, 0.2198, 0.3481], ["Si", 0.2658, 0.6542, 0.56], ["N", 0.4508, 0.2379, 0.4867], ["O", 0.7486, 0.1761, 0.8967], ["O", 0.7775, 0.7079, 0.393], ["O", 0.7611, 0.4084, 0.5242], ["Si", 0.2858, 0.1289, 0.4582], ["O", 0.6326, 0.4593, 0.5993], ["O", 0.0538, 0.3218, 0.6415], ["Si", 0.767, 0.5039, 0.5689], ["O", 0.3058, 0.0924, 0.7055], ["O", 0.6176, 0.5955, 0.7817], ["O", 0.1647, 0.1565, 0.256], ["Si", 0.896, 0.9051, 0.6602], ["O", 0.9322, 0.9645, 0.3641], ["O", 0.8713, 0.5121, 0.6097], ["O", 0.1552, 0.2638, 0.7922], ["O", 0.0571, 0.5591, 0.6702], ["O", 0.3274, 0.9625, 0.3446], ["Si", 0.2091, 0.5339, 0.2975], ["O", 0.7238, 0.91, 0.552], ["O", 0.0468, 0.9418, 0.6777], ["O", 0.9764, 0.6015, 0.4702], ["O", 0.5589, 0.9982, 0.5493], ["O", 0.5255, 0.792, 0.4868], ["Si", 0.4695, 0.8429, 0.8395], ["Si", 0.4925, 0.33, 0.3394], ["Si", 0.5204, 0.3206, 0.6244], ["O", 0.0631, 0.5164, 0.312], ["O", 0.4277, 0.9532, 0.2626], ["O", 0.4994, 0.8183, 0.209], ["Si", 0.5582, 0.8922, 0.3619], ["O", 0.1368, 0.6934, 0.8927], ["O", 0.8708, 0.3443, 0.4561], ["N", 0.5724, 0.2033, 0.6201], ["O", 0.8005, 0.4769, 0.758], ["O", 0.182, 0.7667, 0.4155], ["Si", 0.4662, 0.0442, 0.3122], ["Si", 0.8839, 0.0044, 0.5648], ["O", 0.4476, 0.2977, 0.3976], ["Si", 0.2153, 0.8653, 0.5646], ["Si", 0.9334, 0.7837, 0.5734], ["N", 0.6675, 0.3319, 0.8374], ["O", 0.0864, 0.0301, 0.7648], ["O", 0.3726, 0.325, 0.3074], ["O", 0.6097, 0.2037, 0.4155], ["O", 0.8484, 0.7858, 0.6203], ["Si", 0.7057, 0.3194, 0.7771], ["O", 0.8788, 0.608, 0.8479], ["O", 0.2798, 0.6632, 0.2602], ["O", 0.3959, 0.2805, 0.5872], ["O", 0.6675, 0.8625, 0.3865], ["N", 0.7935, 0.2408, 0.7958], ["Si", 0.9311, 0.1832, 0.6629], ["Si", 0.7724, 0.4704, 0.2217], ["N", 0.3428, 0.0289, 0.5714], ["Si", 0.3023, 0.2903, 0.812], ["Si", 0.8994, 0.6156, 0.7875], ["N", 0.3077, 0.5544, 0.3459], ["O", 0.4611, 0.6952, 0.8336], ["Si", 0.7495, 0.5577, 0.3819], ["Si", 0.0623, 0.0557, 0.5013], ["Si", 0.4429, 0.2285, 0.7226], ["N", 0.1218, 0.5454, 0.5872], ["O", 0.6525, 0.8154, 0.7737], ["Si", 0.2149, 0.2764, 0.296], ["N", 0.71, 0.4603, 0.4348], ["O", 0.3903, 0.4454, 0.8296], ["Si", 0.4251, 0.8069, 0.2606], ["O", 0.2849, 0.544, 0.6628], ["Si", 0.03, 0.6091, 0.6167], ["Si", 0.6458, 0.87, 0.7183], ["O", 0.4058, 0.8377, 0.8945], ["Si", 0.2689, 0.8505, 0.8992], ["O", 0.4386, 0.866, 0.4027], ["N", 0.2222, 0.1225, 0.516], ["N", 0.669, 0.0234, 0.7301], ["Si", 0.6658, 0.2066, 0.3603], ["O", 0.8261, 0.4334, 0.2724], ["N", 0.9332, 0.1675, 0.4145], ["Si", 0.9343, 0.3152, 0.4083], ["N", 0.1246, 0.0936, 0.437], ["O", 0.1702, 0.859, 0.7423], ["Si", 0.0378, 0.1114, 0.3889], ["O", 0.989, 0.1605, 0.7139], ["N", 0.6162, 0.9817, 0.833], ["N", 0.5933, 0.223, 0.7302], ["Si", 0.7352, 0.0698, 0.7918], ["O", 0.3998, 0.274, 0.7719], ["O", 0.6251, 0.4808, 0.3427], ["N", 0.9001, 0.0424, 0.6276], ["Si", 0.4726, 0.5858, 0.7996], ["O", 0.3743, 0.6033, 0.5469], ["Si", 0.8346, 0.4597, 0.4714], ["O", 0.8434, 0.9226, 0.4524], ["O", 0.2727, 0.1881, 0.8575], ["Si", 0.0147, 0.5936, 0.857], ["Si", 0.2512, 0.5129, 0.3996], ["N", 0.505, 0.7954, 0.3111], ["Si", 0.7902, 0.2943, 0.8565], ["N", 0.2414, 0.6672, 0.4966], ["Si", 0.3824, 0.6542, 0.4897], ["N", 0.7713, 0.8347, 0.7026], ["O", 0.8744, 0.7348, 0.7666], ["N", 0.9753, 0.9289, 0.5447], ["N", 0.5423, 0.0831, 0.6417], ["O", 0.3203, 0.0185, 0.4349], ["Si", 0.3674, 0.1747, 0.5441], ["O", 0.6155, 0.3466, 0.2196], ["N", 0.5462, 0.2203, 0.3195], ["O", 0.7078, 0.0448, 0.4752], ["O", 0.884, 0.5713, 0.3554], ["O", 0.3541, 0.5494, 0.4445], ["Si", 0.8577, 0.0725, 0.4653], ["N", 0.0618, 0.6411, 0.7956], ["O", 0.8259, 0.6507, 0.5434], ["Si", 0.9071, 0.4636, 0.3233], ["Si", 0.4528, 0.9786, 0.5911], ["O", 0.4783, 0.3387, 0.6789], ["Si", 0.3636, 0.6478, 0.7072], ["O", 0.094, 0.4353, 0.4104], ["O", 0.5067, 0.7748, 0.6885], ["O", 0.8048, 0.2126, 0.6685], ["O", 0.8809, 0.0657, 0.7969], ["O", 0.1884, 0.3928, 0.2729], ["Si", 0.5591, 0.3033, 0.4391], ["N", 0.3248, 0.8099, 0.5864], ["Si", 0.7367, 0.7384, 0.757], ["N", 0.8398, 0.317, 0.3582], ["Si", 0.132, 0.483, 0.6437], ["O", 0.3355, 0.8326, 0.808], ["N", 0.0668, 0.7668, 0.596], ["N", 0.9575, 0.1223, 0.5164], ["Si", 0.0245, 0.1314, 0.7687], ["Si", 0.6233, 0.9303, 0.5161], ["O", 0.2697, 0.7031, 0.7273], ["H", 0.1127, 0.1588, 0.2289], ["H", 0.4885, 0.7365, 0.195], ["H", 0.4697, 0.6971, 0.3205], ["H", 0.5857, 0.2874, 0.2482], ["H", 0.3271, 0.1463, 0.8612], ["H", 0.6547, 0.4073, 0.8503], ["H", 0.6847, 0.0865, 0.8795], ["H", 0.0061, 0.4006, 0.8909]]}, "structure_after_r2scan": {"lattice_angstrom": [[11.46, 0.0, 0.0], [-5.73, 9.924, 0.0], [0.0, 0.0, 27.335]], "sites_fractional": [["Mo", 0.116, 0.6704, 0.0499], ["Se", 0.7832, 0.339, 0.99], ["Se", 0.7838, 0.3372, 0.1112], ["Mo", 0.2833, 0.0057, 0.0501], ["Se", 0.9488, 0.67, 0.9893], ["Se", 0.9518, 0.6728, 0.111], ["Mo", 0.1167, 0.1707, 0.05], ["Se", 0.7839, 0.8382, 0.9889], ["Se", 0.7838, 0.838, 0.1105], ["Mo", 0.283, 0.5026, 0.0498], ["Se", 0.9503, 0.1715, 0.9891], ["Se", 0.9499, 0.1706, 0.1108], ["Mo", 0.4513, 0.8381, 0.0499], ["Se", 0.1168, 0.5032, 0.9895], ["Se", 0.1172, 0.5043, 0.111], ["Mo", 0.4508, 0.3375, 0.05], ["Se", 0.1169, 0.0048, 0.9888], ["Se", 0.1166, 0.0045, 0.111], ["Mo", 0.6178, 0.6705, 0.0496], ["Se", 0.2838, 0.3368, 0.9889], ["Se", 0.2836, 0.3369, 0.1109], ["Mo", 0.7832, 0.0048, 0.0498], ["Se", 0.4506, 0.6699, 0.9893], ["Se", 0.45, 0.669, 0.1094], ["Mo", 0.6165, 0.1707, 0.0501], ["Se", 0.2829, 0.8395, 0.9909], ["Se", 0.2839, 0.838, 0.1108], ["Mo", 0.784, 0.5051, 0.0509], ["Se", 0.4505, 0.1711, 0.989], ["Se", 0.45, 0.171, 0.1111], ["Mo", 0.9508, 0.8382, 0.0498], ["Se", 0.6181, 0.5038, 0.9892], ["Se", 0.6166, 0.5047, 0.1111], ["Mo", 0.9504, 0.3376, 0.0502], ["Se", 0.6169, 0.0044, 0.9894], ["Se", 0.6169, 0.0045, 0.111], ["Si", 0.2115, 0.753, 0.773], ["N", 0.9495, 0.4202, 0.8756], ["Si", 0.3274, 0.9021, 0.4008], ["Si", 0.8125, 0.8569, 0.3979], ["N", 0.6138, 0.0453, 0.3404], ["Si", 0.1604, 0.9782, 0.7237], ["O", 0.1646, 0.8331, 0.5086], ["O", 0.4015, 0.5586, 0.7486], ["Si", 0.1432, 0.7106, 0.4721], ["Si", 0.6605, 0.1332, 0.6949], ["O", 0.1419, 0.2189, 0.3492], ["Si", 0.2708, 0.6487, 0.5609], ["N", 0.4583, 0.2353, 0.4876], ["O", 0.761, 0.1678, 0.8966], ["O", 0.7872, 0.7061, 0.3944], ["O", 0.7701, 0.4061, 0.5255], ["Si", 0.2938, 0.1256, 0.4593], ["O", 0.6399, 0.457, 0.5996], ["O", 0.0621, 0.3227, 0.6448], ["Si", 0.7752, 0.5024, 0.5696], ["O", 0.3117, 0.0896, 0.7051], ["O", 0.6271, 0.5907, 0.7823], ["O", 0.1785, 0.1534, 0.2584], ["Si", 0.9049, 0.9025, 0.6607], ["O", 0.9417, 0.9632, 0.365], ["O", 0.8783, 0.5115, 0.6112], ["O", 0.1616, 0.259, 0.794], ["O", 0.0658, 0.5634, 0.6725], ["O", 0.3355, 0.9597, 0.3458], ["Si", 0.2153, 0.5312, 0.2976], ["O", 0.7317, 0.9092, 0.5535], ["O", 0.0541, 0.9347, 0.6787], ["O", 0.9836, 0.599, 0.4709], ["O", 0.5675, 0.9978, 0.5493], ["O", 0.5325, 0.7877, 0.4886], ["Si", 0.4849, 0.8347, 0.8433], ["Si", 0.5003, 0.3285, 0.3403], ["Si", 0.5278, 0.3201, 0.6252], ["O", 0.0683, 0.5133, 0.3112], ["O", 0.4344, 0.9511, 0.2633], ["O", 0.507, 0.817, 0.2095], ["Si", 0.5663, 0.8896, 0.3625], ["O", 0.1412, 0.6816, 0.8922], ["O", 0.8777, 0.3409, 0.4572], ["N", 0.5778, 0.2026, 0.6234], ["O", 0.8007, 0.4701, 0.7593], ["O", 0.1902, 0.7635, 0.4162], ["Si", 0.4736, 0.0414, 0.313], ["Si", 0.892, 0.0034, 0.5656], ["O", 0.4557, 0.2961, 0.3985], ["Si", 0.2223, 0.8631, 0.5652], ["Si", 0.9409, 0.7824, 0.5736], ["N", 0.6714, 0.3223, 0.8392], ["O", 0.0929, 0.0259, 0.7656], ["O", 0.3811, 0.3258, 0.3087], ["O", 0.6163, 0.2006, 0.4161], ["O", 0.8556, 0.7841, 0.6205], ["Si", 0.7082, 0.3124, 0.7785], ["O", 0.881, 0.5983, 0.8491], ["O", 0.287, 0.6608, 0.2604], ["O", 0.4013, 0.2775, 0.5887], ["O", 0.6762, 0.8597, 0.3869], ["N", 0.7971, 0.2344, 0.7962], ["Si", 0.9397, 0.1812, 0.6644], ["Si", 0.7697, 0.4656, 0.2235], ["N", 0.3508, 0.0259, 0.5721], ["Si", 0.309, 0.2849, 0.813], ["Si", 0.9006, 0.608, 0.7888], ["N", 0.3135, 0.554, 0.3464], ["O", 0.4661, 0.6861, 0.8336], ["Si", 0.7583, 0.5555, 0.3828], ["Si", 0.0716, 0.056, 0.5023], ["Si", 0.4489, 0.2254, 0.7227], ["N", 0.1275, 0.5431, 0.5895], ["O", 0.6598, 0.81, 0.7743], ["Si", 0.2233, 0.2751, 0.2972], ["N", 0.7182, 0.4576, 0.4357], ["O", 0.3993, 0.4398, 0.8309], ["Si", 0.4319, 0.8047, 0.261], ["O", 0.2896, 0.5469, 0.6659], ["Si", 0.037, 0.6094, 0.6183], ["Si", 0.6549, 0.8665, 0.719], ["O", 0.4182, 0.8249, 0.8979], ["Si", 0.2792, 0.8301, 0.8867], ["O", 0.4478, 0.8641, 0.404], ["N", 0.2304, 0.119, 0.5173], ["N", 0.676, 0.0189, 0.7309], ["Si", 0.6728, 0.2041, 0.3608], ["O", 0.8286, 0.4285, 0.2729], ["N", 0.9413, 0.1659, 0.4152], ["Si", 0.9419, 0.3137, 0.4089], ["N", 0.1338, 0.094, 0.4383], ["O", 0.1819, 0.8594, 0.7452], ["Si", 0.0466, 0.1104, 0.3899], ["O", 0.995, 0.1569, 0.7157], ["N", 0.6225, 0.9743, 0.8331], ["N", 0.5968, 0.2162, 0.7316], ["Si", 0.7427, 0.0649, 0.7923], ["O", 0.4052, 0.271, 0.7719], ["O", 0.6334, 0.479, 0.3439], ["N", 0.9104, 0.0414, 0.6288], ["Si", 0.481, 0.5774, 0.7997], ["O", 0.3791, 0.5978, 0.5479], ["Si", 0.8423, 0.4568, 0.4723], ["O", 0.8526, 0.9217, 0.453], ["O", 0.2791, 0.1815, 0.8578], ["Si", 0.0158, 0.5822, 0.8574], ["Si", 0.2584, 0.5121, 0.4002], ["N", 0.5113, 0.7934, 0.3117], ["Si", 0.7961, 0.286, 0.857], ["N", 0.2473, 0.6623, 0.4975], ["Si", 0.3888, 0.65, 0.4907], ["N", 0.7811, 0.8321, 0.7036], ["O", 0.882, 0.7307, 0.7678], ["N", 0.9826, 0.9276, 0.5452], ["N", 0.552, 0.0827, 0.6415], ["O", 0.3282, 0.0152, 0.4361], ["Si", 0.3758, 0.173, 0.5453], ["O", 0.6131, 0.3425, 0.2226], ["N", 0.5524, 0.2177, 0.3205], ["O", 0.715, 0.0408, 0.4755], ["O", 0.892, 0.5689, 0.3558], ["O", 0.3622, 0.5473, 0.4451], ["Si", 0.8657, 0.071, 0.4659], ["N", 0.0628, 0.633, 0.7961], ["O", 0.8336, 0.6488, 0.544], ["Si", 0.9128, 0.4603, 0.3231], ["Si", 0.4585, 0.9728, 0.5906], ["O", 0.4861, 0.3382, 0.6799], ["Si", 0.3739, 0.6472, 0.7099], ["O", 0.1011, 0.4346, 0.4116], ["O", 0.5157, 0.7708, 0.6894], ["O", 0.8125, 0.2097, 0.6698], ["O", 0.8875, 0.0607, 0.7986], ["O", 0.1952, 0.3896, 0.2737], ["Si", 0.5666, 0.3006, 0.4398], ["N", 0.3308, 0.8054, 0.5868], ["Si", 0.7448, 0.7346, 0.7573], ["N", 0.8471, 0.3149, 0.3587], ["Si", 0.1375, 0.4835, 0.6461], ["O", 0.3225, 0.822, 0.8208], ["N", 0.0741, 0.7657, 0.5967], ["N", 0.9653, 0.1212, 0.5172], ["Si", 0.031, 0.1269, 0.7701], ["Si", 0.631, 0.9274, 0.5167], ["O", 0.2937, 0.7117, 0.736], ["H", 0.0984, 0.1247, 0.2394], ["H", 0.4864, 0.7339, 0.1936], ["H", 0.4729, 0.6944, 0.3213], ["H", 0.586, 0.2813, 0.2505], ["H", 0.3505, 0.1682, 0.8698], ["H", 0.6556, 0.3947, 0.8534], ["H", 0.6961, 0.0793, 0.8805], ["H", 0.0116, 0.3918, 0.8914]]}, "definitions": "The barrier for holes is the channel's valence edge less the insulator's, and that for electrons is the insulator's conduction edge less the channel's. By our own rule, the glass's valence edge passes over one filled level for every 20 anions, which in oxides usually puts it 0.2 to 0.7 eV under the highest, and with nitrogen can put it further. Its conduction edge passes over up to as many empty levels that are spread over fewer than ten atoms.", "run_times": ["r²SCAN and HSE06 on the channel in our DFT code, 2 runs (3 to 12 atoms): 10 to 58 s each on 16 vCPUs (AMD EPYC).", "melt, quench and vibrations of the glass with PET-MAD, 6 runs (118 atoms): 2,823 to 2,901 s each on 4 vCPUs (AMD EPYC).", "r²SCAN relaxation of the glass in our DFT code, 6 runs (118 atoms): 81 to 374 s each on 16 vCPUs (AMD EPYC, Intel Xeon).", "levels of the glass in our DFT code, once with HSE06 and twice with dielectric-dependent PBE0, 6 runs (118 atoms): 159 to 203 s each on 16 vCPUs (AMD EPYC).", "melt and quench of the film with PET-MAD, 16 runs (154 atoms): 1,053 to 3,859 s each on 4 vCPUs (AMD EPYC, Intel Xeon).", "relaxation of the sheet on the film with PET-MAD and D3, 16 runs (190 atoms): 431 to 784 s each on 4 vCPUs (AMD EPYC, Intel Xeon).", "r²SCAN+rVV10 relaxation of the stack in our DFT code, 16 runs (190 atoms): 70 to 214 s each on 16 vCPUs (AMD EPYC, Intel Xeon)."]}